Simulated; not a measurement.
{"material": "amorphous P₁₀Se₆₀Te₃₀", "nominal_atomic_percent": {"P": 10.0, "Se": 60.0, "Te": 30.0}, "how_its_cells_were_made": "A learned potential (a NEP) cooled 6 melts of about 100 atoms (starting temperature 1200 K) at 0.7 K/ps, under 0.3 GPa, and another, PET-MAD, annealed them. VASP, in r²SCAN+rVV10 without spin, then relaxed each glass's atoms and volume at 0 K. The melts were cooled under a load, which was chosen to bring six trial glasses near their measured densities. So fast a quench leaves more disorder than a real glass has, and the composition may really crystallise or unmix.", "cell": "Number 1 of 6. One cell's values scatter about the glass's.", "atoms_in_the_cell": {"P": 10, "Se": 60, "Te": 30}, "structure": {"method": "A learned potential's quench, last relaxed in r²SCAN+rVV10 by our DFT code.", "cubic_cell_side_angstrom": 14.643, "positions_angstrom": {"P": [[7.16, 11.21, 9.09], [2.25, 8.23, 13.16], [0.79, 13.97, 0.03], [8.0, 2.87, 5.78], [10.46, 1.65, 13.0], [0.65, 11.42, 13.05], [8.46, 9.09, 9.01], [1.09, 5.4, 11.48], [5.65, 9.97, 7.78], [1.9, 6.49, 3.23]], "Se": [[1.49, 4.39, 2.47], [6.35, 2.1, 6.88], [11.66, 2.66, 14.63], [5.17, 11.68, 1.65], [8.62, 9.78, 5.54], [4.43, 8.59, 13.88], [14.01, 10.1, 6.31], [1.54, 3.87, 9.99], [6.85, 8.01, 7.84], [14.35, 12.46, 6.66], [7.42, 4.16, 3.95], [3.97, 6.42, 7.37], [2.96, 6.78, 11.52], [11.5, 9.39, 3.17], [5.99, 13.24, 8.58], [2.92, 2.78, 6.91], [13.26, 1.7, 3.3], [14.32, 11.73, 2.57], [7.37, 12.42, 1.16], [10.03, 3.94, 1.07], [10.17, 11.02, 4.36], [3.47, 0.68, 10.03], [12.65, 5.83, 7.47], [11.76, 14.51, 3.43], [10.48, 10.93, 12.58], [9.37, 1.38, 4.93], [7.05, 4.9, 9.84], [6.6, 3.29, 14.29], [9.16, 4.18, 7.27], [11.31, 13.86, 6.79], [11.68, 12.75, 8.84], [11.04, 5.73, 3.86], [13.22, 5.15, 2.63], [8.93, 0.49, 14.23], [9.03, 7.85, 10.69], [6.17, 13.8, 4.18], [4.03, 6.93, 3.26], [1.14, 8.07, 1.88], [5.35, 2.03, 10.5], [3.75, 9.68, 8.66], [5.56, 10.68, 5.6], [6.42, 10.77, 11.11], [0.82, 1.59, 0.55], [8.81, 10.58, 1.2], [14.02, 6.65, 11.01], [7.27, 14.48, 12.68], [11.89, 0.43, 12.0], [10.29, 9.5, 7.63], [9.28, 3.12, 11.74], [8.79, 9.69, 13.66], [13.82, 10.22, 14.28], [2.59, 14.02, 13.28], [13.79, 12.17, 11.49], [3.77, 4.68, 5.76], [1.56, 13.16, 2.05], [0.81, 4.56, 13.5], [1.8, 9.93, 11.69], [0.34, 13.82, 10.29], [0.78, 6.51, 5.19], [0.63, 2.34, 6.65]], "Te": [[2.26, 8.2, 6.44], [12.09, 2.16, 9.19], [8.37, 6.34, 4.97], [14.36, 8.7, 8.46], [11.71, 3.65, 6.74], [4.52, 4.32, 9.64], [11.41, 4.22, 10.84], [7.4, 7.99, 2.97], [11.79, 8.42, 9.53], [4.11, 3.95, 2.52], [4.74, 13.02, 10.84], [11.97, 7.71, 5.14], [5.14, 1.36, 13.43], [0.72, 0.89, 4.5], [3.22, 11.67, 5.28], [12.4, 12.99, 1.52], [10.18, 6.27, 14.57], [1.77, 2.09, 12.81], [9.29, 12.92, 9.68], [13.36, 7.21, 1.19], [6.47, 1.1, 2.56], [1.56, 12.63, 8.4], [12.24, 9.08, 12.55], [4.08, 14.3, 5.57], [8.87, 14.58, 7.39], [6.66, 6.47, 11.87], [4.12, 11.16, 14.05], [3.79, 1.26, 1.68], [4.81, 4.99, 13.36], [7.51, 6.6, 0.6]]}}, "density": {"method": "The volume that VASP's r²SCAN+rVV10 gave after the learned potential's quench.", "known_error": "It was about 4% under the measured density in 32 chalcogenide glasses and films.", "g_per_cm3": 4.69}, "thermal_conductivity": {"method": "Calculated by the harmonic theory of Allen and Feldman, in r²SCAN+rVV10 without spin, by our plane-wave PAW DFT code. That relaxed the cell's atoms again at its volume, to 0.003 eV/Å, and found its force constants by perturbation theory, at 300 eV and Γ. They were interpolated to 4×4×4 wavevectors. The long-ranged forces of the Born charges are left out in this cell, where the filled and empty levels at that k-point, which may be a defect's, lie within 0.5 eV, and the levels there are smeared by 0.05 eV. A mode's diffusivity sums its couplings to the others by the heat flux, and we gave that sum's delta function a Gaussian's standard deviation of 0.32 meV, which is four spacings of the lower half of the modes. The modes have Bose–Einstein statistics, and the structure is frozen at every temperature. Anharmonicity, the long free paths of sound waves, any electrons' heat and a film's interfaces are left out.", "known_error": "It usually reads low, and it failed its check on changes. For about 35 chalcogenide glasses and films at room temperature, it gave a median of about 0.75 of the measured value, and 0.6 to 1.15 for eight in ten. Most bulk selenides read about 0.7, as did Ge₂Sb₂Te₅, the best-measured film, while one laboratory's films and two Te-rich glasses mostly read high. It followed the changes among bulk Ge–Ga–Se glasses, but among like tellurides it did worse than assuming none. Other temperatures are unchecked, and many such glasses soften or crystallise below 600 K.", "cautions": ["Some of these results are doubtful; see the notes after them."], "at_300_k_w_per_m_k": 0.132, "along_x_y_and_z_at_300_k_w_per_m_k": [0.142, 0.127, 0.125], "by_temperature_w_per_m_k": {"100 K": 0.124, "150 K": 0.129, "200 K": 0.13, "250 K": 0.131, "300 K": 0.132, "400 K": 0.132, "500 K": 0.132, "600 K": 0.132}, "notes_on_the_results": {"cautions": ["In this cell, some interpolated modes away from Γ are imaginary, and are left out."]}}, "run_times": ["r²SCAN+rVV10 relaxation, perturbation theory and Allen–Feldman sums in our DFT code (100 atoms): 849 s on 16 vCPUs (AMD EPYC)."]}